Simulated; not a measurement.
{"formula": "Si", "crystal": "Si", "space_group": "Fd-3m", "property": "how much a point defect lowers the lattice thermal conductivity", "of": {"defect": "Ti between the atoms", "charge": 1, "unpaired_electrons": 3, "masses_amu": {"Ti": 47.9}, "1e20_per_cm3_as_percent_of_the_atoms": 0.2}, "series": ["Defects between the atoms in Si, at a charge of +1, as scatterers of heat", "Ti between the atoms in Si, at each charge, as a scatterer of heat", "Ti between the atoms in different crystals, at a charge of +1, as a scatterer of heat"], "method": {"programs": "VASP 6.6.1 for the forces, phono3py 4.13 for three-phonon scattering and the Boltzmann equation, FourPhonon 1.3 for four-phonon scattering, and our own scripts for the sum over the three lowest branches, isotope scattering (by Tamura's formula), relaxations, force constants and T-matrix", "steps": ["The defect's spin and starting structure were taken from a separate search of ours in VASP, among several structures. By that search's energies in r²SCAN, set against HSE06's band edges, this is its stable charge for Fermi levels from 0.16 to 0.91 eV above the valence-band top, in a gap of 1.14 eV.", "It was relaxed in r²SCAN in supercells of 64 and 216 sites, and from r²SCAN's structure in HSE06 and in PBEsol in 64, each at that method's own lattice constants, in a uniform background charge, with its spin held. Since one k-point can distort a defect in the small supercell, r²SCAN relaxed it there with 4 symmetric ones, and the force that one alone then leaves was taken out of the other two methods' relaxations. Its distances and stretching constants are given for the large supercell in r²SCAN, and for the small one in the other two. ", "In each of those, force constants were calculated for the guest and its first neighbours, and for any far-moved or spin-bearing atoms and their neighbours, by moves of ±0.02 Å, with symmetry used for equivalent atoms. HSE06 and PBEsol take the change from the small supercell to the large one from r²SCAN. Further out, to about 11 Å, the change in the force constants comes from the defect's strain and the pure crystal's third-order constants.", "Each phonon's rate of scattering is the T-matrix's, which holds to all orders for one defect in an endless crystal (after Mingo and others, 2010). It's averaged over the defect's orientations, multiplied by the concentration, and added to the phonon's other rates. A rate that is given for a frequency is a weighted mean over the phonons within about 12% of it, each scaled to it as the fourth power (or within about 20% and as the square, for the pure crystal's). So near a sharp resonance it can be far from the rate at that very frequency. Mass and bonds interfere, so their separate parts don't add up to the whole. A resonance here is a frequency at which one scattering channel's phase shift rises through an odd multiple of π/2, where that channel scatters as strongly as it can. It may be sharp or very broad, and is counted only if the shift goes on by at least 0.1π before it falls back. The shifts are found with the crystal's spectrum smoothed over about 0.2% of its highest frequency, so a resonance that needs a sharper feature of that spectrum, such as a flat band's edge, isn't counted. In 200 tests on coarser grids of frequencies and wavevectors, 96% gave the same result within 3%. In the others the lowest resonance moved by up to 60%, or was found on only one grid.", "The pure crystal was relaxed in each method, at 0 K and with no thermal expansion. HSE06's was relaxed in r²SCAN with the hybrid's change in the forces and stress added, as found in a supercell of 64 atoms.", "Its harmonic force constants come from moving each atom by ±0.02 Å, in r²SCAN in a supercell of 216 atoms. HSE06's and PBEsol's are those, plus the method's own difference from r²SCAN in 64 atoms. Each supercell has one k-point, away from Γ, and a cutoff of 420 eV.", "Its third- and fourth-order constants were fitted to the forces in small, randomly shaken supercells, in r²SCAN and in PBEsol. HSE06 has no fit of its own. It takes r²SCAN's, with the third order multiplied by 1.02, the ratio of the two methods' cubic forces in one shaken supercell.", "The conductivity is the lattice's alone, with three-phonon, four-phonon and natural isotope scattering, and is a mean over directions unless one is named. Relaxation times were summed over a mesh of 29,791 wavevectors, except in the three lowest branches, which our own script summed over 6,000 distinct ones that crowd towards Γ. There the three- and four-phonon rates are interpolated, with the three-phonon ones near Γ calculated on meshes two and four times as fine. For longer waves than were calculated, both are taken to fall as the square of the frequency. What the full solution of the Boltzmann equation adds to the relaxation times' result was taken from a mesh of 9,261 wavevectors, and the tunnelling between branches was added."], "known_error": "This method missed our pass mark against measurements at 300 K. For 11 impurities that give few free carriers, r²SCAN's added thermal resistivity is typically off by a factor of 1.6, either way, where the mark was 1.5. The worst three are off by 2.5 to 3, and the conductivity itself typically by 22%. Of 21 pairs of their samples that differ clearly, 15 are in the right order. A twelfth impurity gave no result. No interstitial is in that check. It's much worse for dopants that give free carriers. For five in Si, 3C-SiC and GaN, the measured added resistivity is typically four times r²SCAN's, and can be far more, probably because the carriers' own scattering is left out. So these values aren't those of a crystal with that many free carriers. The change in the force constants is cut off beyond the nearest atoms, in every method alike. Against r²SCAN's own forces for a frozen sound wave, on ten dopants, that put the bonds' part of the scattering off by about 10% in the middle of the acoustic band, and by a typical factor of 1.5 (2.7 at worst) at the lowest frequencies tested, either way. Against published calculations of 12 defects, r²SCAN's added resistivity is within 40% for nine. For three shallow dopants it's about two to four times smaller than theirs, which we haven't explained."}, "results": {"r²SCAN": {"mean_conductivity_at_300_K_without_free_carriers_W_per_m_K": {"pure": 159, "1e17 per cm³": 159, "1e18 per cm³": 157, "1e19 per cm³": 145, "1e20 per cm³": 92.9, "1e21 per cm³": 36.0}, "defects_per_cm3_that_lower_it_by": {"a tenth": 1.1e+19, "half": 1.6e+20}, "with_1e20_defects_per_cm3": {"fall_at_300_K_percent": 41, "added_thermal_resistivity_at_300_K_m_K_per_kW": 4.5, "conductivity_at_300_K_with_part_of_the_scattering_W_per_m_K": {"the change of the bonds alone, as if the guest had no mass": 109}, "other_conductivities_W_per_m_K": {"at 200 K": {"pure": 285, "with_defects": 141}, "at 400 K": {"pure": 110, "with_defects": 71.4}, "at 600 K": {"pure": 67.1, "with_defects": 49.1}, "with boundaries that limit free paths to 20 nm, at 300 K": {"pure": 17.9, "with_defects": 13.4}, "with boundaries that limit free paths to 100 nm, at 300 K": {"pure": 46.2, "with_defects": 27.2}, "with boundaries that limit free paths to 1000 nm, at 300 K": {"pure": 95.0, "with_defects": 49.0}}, "below_which_half_of_the_heat_is_carried_by_relaxation_times_at_300_K": {"frequency_THz": {"pure": 3.1}, "free_path_nm": {"pure": 370}}, "mean_scattering_rates_of_phonons_at_300_K_per_ns": {"1 THz": {"by_the_defects": 0.099, "by_their_bonds_alone": 0.021, "in_the_pure_crystal": 0.95}, "1.5 THz": {"by_the_defects": 0.55, "by_their_bonds_alone": 0.12, "in_the_pure_crystal": 2.5}, "2 THz": {"by_the_defects": 2.0, "by_their_bonds_alone": 0.44, "in_the_pure_crystal": 5.5}, "3 THz": {"by_the_defects": 13, "by_their_bonds_alone": 4.5, "in_the_pure_crystal": 14}, "4 THz": {"by_the_defects": 63, "by_their_bonds_alone": 52, "in_the_pure_crystal": 41}, "6 THz": {"by_the_defects": 130, "by_their_bonds_alone": 130, "in_the_pure_crystal": 53}}}, "lowest_resonance": {"frequency_THz": 7.1}, "the_guest's_neighbours": [{"to": "4 Si", "distance_Å": 2.47, "stretching_constant_eV_per_Å2": 5.6}, {"to": "6 Si", "distance_Å": 2.77, "stretching_constant_eV_per_Å2": 2.5}], "principal_stiffnesses_against_moving_that_atom_alone_eV_per_Å2": {"Ti": [12.1, 12.1, 12.1]}}, "HSE06": {"mean_conductivity_at_300_K_without_free_carriers_W_per_m_K": {"pure": 167, "1e17 per cm³": 167, "1e18 per cm³": 166, "1e19 per cm³": 152, "1e20 per cm³": 96.8, "1e21 per cm³": 37.3}, "defects_per_cm3_that_lower_it_by": {"a tenth": 1.1e+19, "half": 1.5e+20}, "with_1e20_defects_per_cm3": {"fall_at_300_K_percent": 42, "added_thermal_resistivity_at_300_K_m_K_per_kW": 4.4, "conductivity_at_300_K_with_part_of_the_scattering_W_per_m_K": {"the change of the bonds alone, as if the guest had no mass": 115}, "other_conductivities_W_per_m_K": {"at 200 K": {"pure": 302, "with_defects": 147}, "at 400 K": {"pure": 116, "with_defects": 74.5}, "at 600 K": {"pure": 70.9, "with_defects": 51.4}, "with boundaries that limit free paths to 20 nm, at 300 K": {"pure": 18.1, "with_defects": 13.5}, "with boundaries that limit free paths to 100 nm, at 300 K": {"pure": 46.6, "with_defects": 27.2}, "with boundaries that limit free paths to 1000 nm, at 300 K": {"pure": 97.0, "with_defects": 49.2}}, "below_which_half_of_the_heat_is_carried_by_relaxation_times_at_300_K": {"frequency_THz": {"pure": 3.0}, "free_path_nm": {"pure": 440}}, "mean_scattering_rates_of_phonons_at_300_K_per_ns": {"1 THz": {"by_the_defects": 0.1, "by_their_bonds_alone": 0.023, "in_the_pure_crystal": 0.88}, "1.5 THz": {"by_the_defects": 0.56, "by_their_bonds_alone": 0.13, "in_the_pure_crystal": 2.3}, "2 THz": {"by_the_defects": 2.0, "by_their_bonds_alone": 0.47, "in_the_pure_crystal": 5.0}, "3 THz": {"by_the_defects": 14, "by_their_bonds_alone": 4.9, "in_the_pure_crystal": 13}, "4 THz": {"by_the_defects": 66, "by_their_bonds_alone": 56, "in_the_pure_crystal": 39}, "6 THz": {"by_the_defects": 140, "by_their_bonds_alone": 140, "in_the_pure_crystal": 56}}}, "lowest_resonance": {"frequency_THz": 7.1}, "the_guest's_neighbours": [{"to": "4 Si", "distance_Å": 2.47, "stretching_constant_eV_per_Å2": 5.6}, {"to": "6 Si", "distance_Å": 2.76, "stretching_constant_eV_per_Å2": 2.7}], "principal_stiffnesses_against_moving_that_atom_alone_eV_per_Å2": {"Ti": [12.3, 12.3, 12.3]}}, "PBEsol": {"mean_conductivity_at_300_K_without_free_carriers_W_per_m_K": {"pure": 127, "1e17 per cm³": 127, "1e18 per cm³": 126, "1e19 per cm³": 117, "1e20 per cm³": 79.4, "1e21 per cm³": 32.5}, "defects_per_cm3_that_lower_it_by": {"a tenth": 1.3e+19, "half": 2e+20}, "with_1e20_defects_per_cm3": {"fall_at_300_K_percent": 38, "added_thermal_resistivity_at_300_K_m_K_per_kW": 4.7, "conductivity_at_300_K_with_part_of_the_scattering_W_per_m_K": {"the change of the bonds alone, as if the guest had no mass": 93.4}, "other_conductivities_W_per_m_K": {"at 200 K": {"pure": 231, "with_defects": 121}, "at 400 K": {"pure": 87.3, "with_defects": 60.0}, "at 600 K": {"pure": 52.9, "with_defects": 40.6}, "with boundaries that limit free paths to 20 nm, at 300 K": {"pure": 15.3, "with_defects": 11.5}, "with boundaries that limit free paths to 100 nm, at 300 K": {"pure": 36.2, "with_defects": 22.3}, "with boundaries that limit free paths to 1000 nm, at 300 K": {"pure": 73.1, "with_defects": 40.6}}, "below_which_half_of_the_heat_is_carried_by_relaxation_times_at_300_K": {"frequency_THz": {"pure": 2.6}, "free_path_nm": {"pure": 540}}, "mean_scattering_rates_of_phonons_at_300_K_per_ns": {"1 THz": {"by_the_defects": 0.12, "by_their_bonds_alone": 0.023, "in_the_pure_crystal": 1.1}, "1.5 THz": {"by_the_defects": 0.67, "by_their_bonds_alone": 0.14, "in_the_pure_crystal": 2.8}, "2 THz": {"by_the_defects": 2.4, "by_their_bonds_alone": 0.54, "in_the_pure_crystal": 6.3}, "3 THz": {"by_the_defects": 25, "by_their_bonds_alone": 16, "in_the_pure_crystal": 21}, "4 THz": {"by_the_defects": 93, "by_their_bonds_alone": 87, "in_the_pure_crystal": 66}, "6 THz": {"by_the_defects": 140, "by_their_bonds_alone": 170, "in_the_pure_crystal": 84}}}, "lowest_resonance": {"frequency_THz": 6.5}, "the_guest's_neighbours": [{"to": "4 Si", "distance_Å": 2.47, "stretching_constant_eV_per_Å2": 5.7}, {"to": "6 Si", "distance_Å": 2.75, "stretching_constant_eV_per_Å2": 2.4}], "principal_stiffnesses_against_moving_that_atom_alone_eV_per_Å2": {"Ti": [12.0, 12.0, 12.0]}}}, "agreement": "At 300 K, 1e20 of these defects per cm³ lower the mean conductivity by 41% in r²SCAN, 42% in HSE06 and 38% in PBEsol. So the methods agree closely on the added resistivity, whose largest value is 1.09 times the smallest. The lowest resonance is at 7.1 THz in r²SCAN, 7.1 THz in HSE06 and 6.5 THz in PBEsol.", "structure": {"host": {"cell_in_Å": {"r²SCAN": {"a": 5.44}, "HSE06": {"a": 5.432}, "PBEsol": {"a": 5.436}}, "sites_in_r²SCAN": [["Si", "8a", 0.125, 0.125, 0.125]], "origin_choice": 2, "starting_structure": "a measured one from the Crystallography Open Database"}, "the_guest's_place_in_r²SCAN_as_fractions_of_the_cell": [0.875, 0.375, 0.875], "nearby_atoms_in_r²SCAN_in_Å_from_the_guest_with_x_along_a_and_y_in_the_plane_of_a_and_b": [["Ti", 0.0, 0.0, 0.0], ["Si", 1.43, -1.43, 1.43], ["Si", 1.43, 1.43, -1.43], ["Si", -1.43, -1.43, -1.43], ["Si", -1.42, 1.42, 1.42], ["Si", 2.77, 0.0, 0.0], ["Si", 0.0, 0.0, 2.77], ["Si", 0.0, -2.77, 0.0], ["Si", 0.0, 2.77, 0.0], ["Si", 0.0, 0.0, -2.77], ["Si", -2.77, 0.0, 0.0]]}, "notes": {"on all the methods": ["These values are for this defect alone, spread at random, with no clusters or precipitates. The higher concentrations may be far more than the crystal can dissolve.", "A charged defect comes with free carriers or with other defects that balance its charge, and their own scattering is left out, as is any heat that carriers conduct. For a shallow dopant, the free carriers can scatter more than the dopant does.", "Scattering by the defect's spin, or by its hopping between equivalent distortions, is left out.", "Spin–orbit coupling is left out.", "In r²SCAN, the added resistivity at 1e20 per cm³ changes by 2.1% without the finest mesh of wavevectors, by relaxation times.", "The pure crystal's own force constants and scattering rates were calculated once beforehand, in 83 core-hours, which the runs below leave out.", "VASP prints its BRMIX warning once in a charged cell's first, rough run, since that starts from neutral atoms' density. That one is harmless."]}, "run_times": ["r²SCAN relaxation in VASP, 2 runs (65 to 217 atoms): 470 to 2,191 s each on 32 vCPUs (AMD EPYC).", "r²SCAN relaxation in VASP (65 atoms): 183 s on 16 vCPUs (AMD EPYC).", "r²SCAN force constants in VASP (65 atoms): 859 s on 16 vCPUs (AMD EPYC).", "the change in the force constants, and the supercell's stability, 4 runs: 2 s each on 4 vCPUs (AMD EPYC, Intel Xeon).", "r²SCAN force constants in VASP, 3 runs (217 atoms): 1,730 to 3,373 s each on 32 vCPUs (AMD EPYC, Intel Xeon).", "the T-matrix, and the Boltzmann equation in phono3py, 3 runs: 233 to 395 s each on 16 vCPUs (AMD EPYC, Intel Xeon).", "the scattering's phase shifts, for any resonances, 3 runs: 47 to 81 s each on 16 vCPUs (AMD EPYC, Intel Xeon).", "HSE06 relaxation in VASP (65 atoms): 404 s on 16 vCPUs (AMD EPYC).", "HSE06 single point, with the orbitals' phases, in VASP (65 atoms): 236 s on 16 vCPUs (AMD EPYC).", "HSE06 force constants in VASP, 3 runs (65 atoms): 1,379 to 1,737 s each on 16 vCPUs (AMD EPYC).", "PBEsol relaxation in VASP (65 atoms): 114 s on 16 vCPUs (Intel Xeon).", "PBEsol force constants in VASP (65 atoms): 397 s on 16 vCPUs (AMD EPYC)."]}